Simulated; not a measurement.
{"formula": "BaZnSiO4", "space_group": "P6_3", "property": "Pockels effect", "method": {"name": "r²SCAN perturbation theory for χ⁽²⁾, the Raman tensors, the Born charges and the vibrations at Γ, in a clamped cell at 0 K and at low optical frequency", "program": "The DFT code, with our own scripts for combining those by Veithen, Gonze and Ghosez's formula", "known_error": "The error of these figures isn't known, since our tests against measurement counted no such run."}, "notes": ["r²SCAN can make the gap of an oxide of Zn far too narrow and the electrons' response too large, as in our tests it made ZnO's d₃₃ three times what Zu et al. (arXiv:2304.14532) measured.", "The remaining notes are on the crystal's structure and ground state.", "The gap in r²SCAN is typically 20 to 30% too narrow, by our tests."], "caution": "Some of these results are doubtful; see the notes after them.", "values": {"largest_r_pm_per_V": null, "largest_n3r_pm_per_V": null, "largest_n3r_over_the_permittivity_along_the_field_pm_per_V": null}, "structure": {"cell": {"a": 9.097, "c": 8.727}, "sites": [["Ba", "2a", 0, 0, 0], ["Ba", "2b", "1/3", "2/3", 0.0291], ["Ba", "2b", "1/3", "2/3", 0.5301], ["Zn", "6c", 0.0107, 0.3299, 0.2171], ["Si", "6c", 0.0119, 0.3399, 0.8185], ["O", "6c", 0.0657, 0.3486, 0.9979], ["O", "6c", 0.0882, 0.2344, 0.7297], ["O", "6c", 0.0957, 0.5349, 0.757], ["O", "6c", 0.1945, 0.7616, 0.3009]], "relaxed_in": "r²SCAN", "starting_structure": "a calculated one from the Materials Project"}, "ground_state": {"method": "r²SCAN", "program": "dft", "energy_above_hull_meV_per_atom": 10, "magnetic_order": "none"}, "notes_on_the_results": {"notes": ["This run failed a check, so its figures are only in these notes, as calculated, and aren't given as values. A polar vibration, at 17 cm⁻¹, is too near zero to tell whether the crystal would distort, since for such a vibration a real frequency under 25 cm⁻¹ can't be told from an imaginary one. That vibration's kinetic energy is 52% O and 36% Ba. The polar vibrations' springs are so weak, above all that of the one at 17 cm⁻¹, that an error of 0.06 eV/Å² in the force constants could change the result by more than a quarter.", "The electrons' response keeps r²SCAN's own gap, which is about 4.3 eV on its k-mesh, though a mesh can miss the band edges. The cell is clamped, as above its acoustic resonances, so the part that a piezoelectric strain adds is left out.", "r in pm/V, with its electrons' and its ions' parts in brackets, and x along a and z along c: r₄₁ = +15.4 (0.00, +15.4), r₅₁ = +2.01 (+0.21, +1.81), r₃₃ = −0.42 (−0.34, −0.08), r₁₃ = −0.11 (+0.20, −0.31), and symmetry gives the rest.", "The largest coefficient for any polarisation of the light and direction of the field is 15.5 pm/V, for light polarised at θ = 46° from z, at any φ, and a field at θ = 89° and at the light's φ plus 97°. The clamped permittivity along that field is 38.8.", "Of that coefficient, taken as positive, the electrons give +0.03 pm/V and the ions +15.5. The ions' largest part comes from the vibration at 17 cm⁻¹ (+16.0 pm/V, with its kinetic energy 52% on O and 36% on Ba). With the force constants stiffer by an assumed error of 0.06 eV/Å², the largest r would be about 4.53 pm/V. With them as much softer, it could change far more.", "The electrons' refractive index n at low frequency is 1.741 for light polarised across c and 1.725 along it. A field E changes the refractive index n by −n³rE/2.", "The product n³r reaches 80.9 pm/V, for about the same light and field as r.", "The ratio of n³r to the clamped permittivity along the field reaches 2.34 pm/V, for light polarised at θ = 46° from z, at any φ, and a field at θ = 38° and at the light's φ plus 97°. There n is 1.733, the clamped permittivity is 21.9, and r is 9.83 pm/V, of which the electrons give +0.06 pm/V and the ions +9.77. The ions' largest part comes from the vibration at 17 cm⁻¹ (+9.95 pm/V, with its kinetic energy 52% on O and 36% on Ba). With the force constants stiffer by an assumed error of 0.06 eV/Å², the r in the largest n³r over the permittivity would be about 3.01 pm/V. With them as much softer, it could change far more."]}, "run_times": {"this_property": ["r²SCAN DFPT Raman tensors and χ⁽²⁾ with their ground state (42 atoms, 2×2×2 k-mesh, 3×3×3 k-mesh for the density and further k-points of its own for the field's response): 3.6 min on 16 vCPUs (AMD EPYC).", "r²SCAN DFPT Γ-point phonons, permittivity and Born charges with their ground state (42 atoms, 3×3×3 k-mesh, further k-points of its own for the field's response): 4.0 min on 16 vCPUs (AMD EPYC).", "Together these used 2.0 vCPU-hours."]}}